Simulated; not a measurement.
{"formula": "CrPSe4", "space_group": "P-1", "property": "band gap and magnetic moments under pressure", "method": {"name": "r²SCAN+rVV10, from cells of slightly less and more volume with the shape and atoms relaxed, at 0 K", "program": "dft", "known_error": "In our tests of r²SCAN on nine mostly stiff crystals without moments, the gap's dE/d ln V was on average 1.0 eV from the measured one and its dE/dP 7 meV per GPa, though a soft crystal's error per GPa can be many times that, and those tests say nothing of a magnet's slopes."}, "notes": ["Its molecules, chains or layers are only weakly bound to one another, so the modulus, and any slope per GPa, is rough.", "The remaining notes are on the crystal's structure and ground state.", "Without a U, the gap in r²SCAN+rVV10 of a compound with moments on an open d shell can be several times too narrow.", "r²SCAN+rVV10 can choose the wrong magnetic order, or give one to a crystal that really has none."], "caution": "The crystal's structure or ground state is in some doubt; see the notes after the results.", "structure": {"cell": {"a": 6.192, "b": 6.89, "c": 7.175, "alpha": 86, "beta": 80.29, "gamma": 90.4}, "sites": [["Cr", "2i", 0.2252, 0.3818, 0.1207], ["P", "2i", 0.2956, 0.7202, 0.7795], ["Se", "2i", 0.0574, 0.7393, 0.5904], ["Se", "2i", 0.0705, 0.7279, 0.0613], ["Se", "2i", 0.4212, 0.0869, 0.2505], ["Se", "2i", 0.4576, 0.4286, 0.7814]], "relaxed_in": "r²SCAN+rVV10", "starting_structure": "a calculated one from the Alexandria database"}, "values": {"gap_slope_with_pressure_meV_per_GPa": -93.1, "gap_slope_with_log_volume_eV": 1.38, "least_direct_gap_slope_with_log_volume_eV": 3.02, "log_moment_slope_with_log_volume": 0.07, "hydrostatic_bulk_modulus_GPa": 14.9}, "ground_state": {"method": "r²SCAN+rVV10", "program": "dft", "energy_above_hull_meV_per_atom": 51, "band_gap_eV": 0.96, "magnetic_order": "antiferromagnetic", "kind_of_order_is_decided_in_this_method": false}, "notes_on_the_results": {"notes": ["With 2% less and more volume (steps of 0.02 in ln V), and the shape and atoms relaxed, in the same magnetic order, the pressure changes by +0.33 and −0.27 GPa, which is a bulk modulus of 14.9 GPa. Each 1% of volume changes a by 0.06%, b by 0.49% and c by 0.49%, and the angles too.", "The r²SCAN+rVV10 gap changes by −28 meV when squeezed and by +27 meV when stretched, so dE/d ln V is 1.38 eV and dE/dP is −93.1 meV per GPa.", "The least direct gap changes by −62 meV when squeezed and by +59 meV when stretched, so its dE/d ln V is 3.02 eV and its dE/dP is −203.3 meV per GPa.", "The integral of the spin density's size, which is 0.62 μB per atom, changes by −0.16% when squeezed and by +0.14% when stretched, so d ln m/d ln V is 0.07.", "The remaining notes are on the crystal's structure and ground state.", "The crystal lies 51 meV per atom above another structure of this formula, one built by analogy in space group C2/m.", "The magnetic order is undecided, since the lowest states are too close to rank with confidence.", "The gap depends on the order: in r²SCAN+rVV10 and on the same k-points, another state, with a net moment of 3.0 μB per formula unit, has a gap that is 0.13 eV narrower."]}, "run_times": {"this_property": ["r²SCAN+rVV10 relaxation in a fixed cell, 11 runs (24 atoms, 72 k-points, spin-polarised): from 29 s (1 step) to 2.1 min (5 steps) on 16 vCPUs (AMD EPYC), summing to 15 min.", "r²SCAN+rVV10 single point with band energies, 3 runs (24 atoms, 72 k-points, bands at 39 k-points, spin-polarised): 43 to 55 s each on 16 vCPUs (AMD EPYC), summing to 2.4 min.", "Together these used 4.6 vCPU-hours."]}}